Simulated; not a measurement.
{"series": "Guests put into the same voids of amorphous Ta₇₅Si₂₅, in which only the guest changes", "guest": "Hf", "host": "amorphous Ta₇₅Si₂₅", "what": "One extra Hf atom, put in turn into each cell's roomiest void and the roomiest that lies 4.5 Å or more from that, and the lowest way that was found out of the place in which it comes to rest. That can be the site of a host atom, which it has pushed away. These are single hops, often uphill or with neighbours moving too, and not a path across the film.", "method": "Plane-wave PAW DFT in our DFT code, in neutral cells at the host's own lattice, with a Gaussian smearing of 0.1 eV and no vibrational terms. r²SCAN relaxed the atoms to about 0.025 eV/Å, and ran climbing-image elastic bands to 0.06, at the one k-point (¼, ¼, ¼) and without the program's default test that a top has only one unstable direction. Its energies are single points with a search for lower electronic states, on a shifted 2×2×2 mesh, with a smooth cutoff centred on 510 eV, and are extrapolated to no smearing. PBEsol and RPBE have the same structures, scaled to the host's volume in that functional, with no relaxation or search of their own, so a very low barrier can come out negative. They start from r²SCAN's state, or for a foreign guest from V to Ni afresh, with a moment on it.", "search": "The learned potential PET-MAD-S 1.6 let the guest fall, up to six times, to any lower state that it found within 2 Å or behind a barrier under 0.3 eV. It then pulled it in up to 16 directions until it rested in a well 2 Å or more away, and relaxed up to six of those paths. r²SCAN ran up to four of the lowest. From r²SCAN's start, another learned potential then made bands to up to 32 points around the guest, and r²SCAN ran up to three of the lowest. Where r²SCAN met a lower start, both searches proposed again from there, for up to six rounds in all. r²SCAN's lowest band from the last start that moves the guest 1.8 Å or more is given, with any that ends in a well preferred.", "definitions": "The solution energy is the cell's with the guest, less the host's and that of an atom of the guest's element. Where the host relaxed to a lower state once the guest was taken out, that state is the reference (host_settled_by_eV). The barrier is the path's top over its start, and the top over the element is the sum of those two. Any settling of the glass along the path counts in its top and end. An element's reference is its crystal, relaxed in each functional: hexagonal close-packed Hf. A rate is (kT/h) exp(−barrier/kT), with that prefactor assumed, for a guest that is already at the start. It ignores the hop back, and so is no rate of diffusion. Neighbours lie within 0.45 Å of the sum of the two covalent radii. Charges and volumes are Bader's, and are null where the program warned of unstable basins at or beside the guest, and for Be, whose charges proved erratic. Moments are Hirshfeld's, and in a host that is otherwise no magnet a small one on the cell alone may be an artefact. atoms_near lists those within 3.6 Å of the guest, by their x, y and z from it in Å. band is at the one k-point, and gives each image's distance of the guest from its start in Å, and its energy in eV. Of the other bands, an unfinished one was usually stopped as too high, so its top is no saddle, and one to no well ends under 0.05 eV below its top. band's_warnings are the program's own codes. estimated_change_at_a_relaxed_volume_eV comes from the pressures and the bulk modulus, and isn't included in any value.", "lab_check": "This missed its check. It rests on three loose measurements of Cu's activation energy, with a mark of 25% on average. The last probably includes the energy of solution, and our mean top over the element is 58% under it. We found no value that we could use for amorphous Ta–N, Ta–Si–N, Ti–Si–N, W–N or a carbide. In 32 scored cases in metallic glasses the same barrier was on average 53% off, and too low in all. So these single hops' barriers and rates shouldn't be taken for those of long-range diffusion. No solution energy was checked.", "known_errors": "Sites differ, so in nitrides and carbides a case's mean solution energy has a standard error of about 0.24 eV (34% of its typical size), and its mean barrier one of 0.23 eV (18%). In other hosts those are 0.16 eV (26%) and 0.18 eV (16%). A missed path leaves a barrier too high, and a missed site leaves a solution energy too high and usually its barrier too low. A settling of the glass that no run exposed counts as binding, and leaves a solution energy too low. The later rounds of the search lowered the first round's top by over 0.1 eV in 161 of 791 voids. In 5% of hops the motion across the top is chiefly the host's, so the barrier of the guest's own step may differ. In 15 cases, a search twice as hard from another seed moved 90 solution energies by a mean of 0.24 eV (31% of their mean size): 22 down and 14 up by over 0.1 eV, and at worst by 2.0. It moved 88 barriers by a mean of 0.29 eV (22% of their mean size): 22 down and 24 up by over 0.1 eV, and at worst by 2.5. It moved those 15 cases' mean barriers by a mean of 0.16 eV (12% of their mean size). Going from the one k-point to the mesh moved 1309 barriers of voids and vacancies by a mean of 0.05 eV (5% of their mean size), and a 3×3×3 mesh then moved 16 voids' barriers by a mean of 0.02 eV (1% of their mean size). VASP's r²SCAN, on the same structures, differed from 23 barriers by a mean of 0.005 eV (0.5% of their mean size). The test of a top's order left 13 voids' barriers unchanged, 12 of them in metallic glasses. Three more, in trial cells of nitrides, gave no comparison, as the repeat found a lower start. No larger cell was tried.", "the_host": {"cells": "3 periodic cells with no surface, chosen from four or five for a low energy and no strong Bragg peak, though so small a cell can be partly ordered or demixed. Learned potentials quenched them from the melt (NEP89, under 1 GPa, at about 4 and 60 K/ps). The learned PET-MAD-S 1.6 annealed each briefly and kept whichever of 770 or more local disturbances, swaps of unlike atoms among them, lowered it, and r²SCAN relaxed it to about zero stress. Such a glass can still settle further, and a deposited film can be more porous, less pure or crystalline.", "atoms_in_a_cell": {"Si": 25, "Ta": 75}, "in_r²SCAN_without_spin": {"density_g_cm3": 13.92, "one_cell's_rough_bulk_modulus_GPa": 210, "states_at_the_Fermi_level_per_eV_and_atom": 0.59, "mean_Bader_charges_e": {"Si": -1.31, "Ta": 0.44}}}, "over_the_voids": {"solution_energy_eV": {"count": 6, "mean": {"r²SCAN": 1.7, "PBEsol": 1.62, "RPBE": 1.61}, "r²SCAN's_range": [1.17, 2.25], "r²SCAN's_standard_error": 0.18, "methods'_agreement_beyond_0.05_eV": {"on_each_member's_sign": {"agree": 6, "disagree": 0}, "on_each_pair's_order": {"agree": 13, "disagree": 2}}}, "barrier_eV": {"count": 6, "mean": {"r²SCAN": 1.73, "PBEsol": 1.58, "RPBE": 1.57}, "r²SCAN's_range": [0.96, 3.6], "r²SCAN's_standard_error": 0.4, "methods'_agreement_beyond_0.05_eV": {"on_each_member's_sign": {"agree": 6, "disagree": 0}, "on_each_pair's_order": {"agree": 14, "disagree": 0, "too_close_to_tell": 1}}}, "top_over_the_element_eV": {"count": 6, "mean": {"r²SCAN": 3.44, "PBEsol": 3.2, "RPBE": 3.19}, "r²SCAN's_range": [2.71, 4.96], "r²SCAN's_standard_error": 0.33, "methods'_agreement_beyond_0.05_eV": {"on_each_member's_sign": {"agree": 6, "disagree": 0}, "on_each_pair's_order": {"agree": 14, "disagree": 0, "too_close_to_tell": 1}}}}, "voids": [{"cell": 1, "solution_energy_eV": {"r²SCAN": 2.19, "PBEsol": 2.01, "RPBE": 2.07}, "barrier_eV": {"r²SCAN": 0.96, "PBEsol": 0.83, "RPBE": 0.78}, "top_over_the_element_eV": {"r²SCAN": 3.15, "PBEsol": 2.84, "RPBE": 2.85}, "end_over_start_eV": {"r²SCAN": -1.29, "RPBE": -1.21}, "log10_of_the_hop's_rate_per_s": {"100 °C": {"r²SCAN": -0.1, "PBEsol": 1.7, "RPBE": 2.3, "spread": 2.4}, "400 °C": {"r²SCAN": 5.9, "PBEsol": 6.9, "RPBE": 7.3, "spread": 1.4}}, "in_r²SCAN": {"start's_distance_from_the_void_Å": 1.7, "at_the_start": {"neighbours": {"Si": {"count": 3, "shortest_Å": 2.57, "mean_Å": 2.83}, "Ta": {"count": 10, "shortest_Å": 2.6, "mean_Å": 3.01}}, "charge_e": 0.67, "volume_Å³": 15.0, "moment_μB": 0.0, "atoms_near": "Si -0.50 1.32 -2.15; Ta -0.11 2.51 0.65; Ta 0.12 -2.53 -0.94; Ta 2.16 -1.38 0.87; Ta -0.91 -2.01 1.73; Si 2.46 1.33 0.62; Ta -2.74 0.84 -0.43; Ta 1.28 -0.50 -2.62; Si -2.26 -1.97 -0.59; Ta 1.15 1.03 2.77; Ta -1.72 0.73 2.71; Ta -1.53 -0.93 -2.98; Ta 1.87 2.41 -1.69"}, "host_atoms_displaced_over_1_Å_at_the_start": {"Ta": 1}, "rise_in_the_cell's_pressure_on_insertion_GPa": 2.79, "estimated_change_at_a_relaxed_volume_eV": {"solution_energy": -0.2, "barrier": -0.03}, "at_the_top": {"neighbours": {"Si": {"count": 2, "shortest_Å": 2.52, "mean_Å": 2.6}, "Ta": {"count": 12, "shortest_Å": 2.56, "mean_Å": 3.18}}, "charge_e": 0.7, "volume_Å³": 15.2, "moment_μB": 0.0, "atoms_near": "Si -0.93 1.29 -1.96; Ta -0.68 2.34 0.78; Ta -0.48 -2.42 -0.81; Si 1.98 1.50 0.98; Ta 1.87 -1.51 1.20; Ta 1.06 -0.55 -2.67; Ta -1.44 -1.80 1.87; Ta -3.14 0.80 -0.20; Ta 1.32 2.62 -1.44; Ta 0.63 1.25 3.07; Ta 3.25 0.46 -0.98; Si -2.88 -1.93 -0.44"}, "moving_most_across_the_top": "Ta, 8.4 Å from the guest", "at_the_end": {"neighbours": {"Si": {"count": 2, "shortest_Å": 2.66, "mean_Å": 2.72}, "Ta": {"count": 13, "shortest_Å": 2.82, "mean_Å": 3.28}}, "charge_e": 1.14, "volume_Å³": 15.4, "moment_μB": 0.0}, "jump_Å": 2.33, "neighbours_left_behind": 6, "other_atoms_that_moved_over_1_Å": ["Ta 2.4", "Ta 2.1", "Ta 1.8", "Ta 1.6", "Si 1.2", "Ta 1.1"], "band": [[0.0, 0.0], [0.2, 0.07], [0.4, 0.63], [0.6], [0.8, 0.76], [0.8, 0.56], [1.0, 0.21], [1.4, 0.28], [1.7, -0.19], [2.1, -0.85], [2.3, -1.28]], "other_bands'_tops_eV": ["1.38", "1.46 (unfinished)", "1.51 (unfinished)", "1.51 (unfinished)", "1.71 (unfinished)"], "moved_with_spin": false, "rise_in_the_cell's_pressure_from_start_to_top_GPa": 0.21}}, {"cell": 1, "solution_energy_eV": {"r²SCAN": 1.45, "PBEsol": 1.35, "RPBE": 1.32}, "barrier_eV": {"r²SCAN": 1.26, "PBEsol": 1.17, "RPBE": 1.18}, "top_over_the_element_eV": {"r²SCAN": 2.71, "PBEsol": 2.51, "RPBE": 2.5}, "end_over_start_eV": {"r²SCAN": 1.07, "PBEsol": 1.03, "RPBE": 0.99}, "log10_of_the_hop's_rate_per_s": {"100 °C": {"r²SCAN": -4.1, "PBEsol": -2.9, "RPBE": -3.0, "spread": 1.2}, "400 °C": {"r²SCAN": 3.7, "PBEsol": 4.4, "RPBE": 4.3, "spread": 0.7}}, "in_r²SCAN": {"start's_distance_from_the_void_Å": 0.7, "at_the_start": {"neighbours": {"Si": {"count": 5, "shortest_Å": 2.62, "mean_Å": 2.74}, "Ta": {"count": 10, "shortest_Å": 2.75, "mean_Å": 3.2}}, "charge_e": 1.18, "volume_Å³": 13.7, "moment_μB": 0.0}, "host_atoms_displaced_over_1_Å_at_the_start": {"Si": 1, "Ta": 1}, "rise_in_the_cell's_pressure_on_insertion_GPa": 2.93, "estimated_change_at_a_relaxed_volume_eV": {"solution_energy": -0.22, "barrier": 0.01}, "at_the_top": {"neighbours": {"Si": {"count": 3, "shortest_Å": 2.47, "mean_Å": 2.52}, "Ta": {"count": 10, "shortest_Å": 2.74, "mean_Å": 3.08}}, "charge_e": 0.97, "volume_Å³": 13.9, "moment_μB": 0.0, "atoms_near": "Si 0.12 -1.54 -1.92; Si 1.32 1.60 1.46; Si -2.12 1.34 -0.49; Ta -1.28 -2.35 0.57; Ta -1.37 1.43 2.02; Ta 1.01 -0.73 2.56; Ta 2.07 0.66 -1.91; Ta 0.14 2.99 -0.50; Ta -0.67 0.73 -2.96; Ta 3.12 -0.35 0.61; Ta -2.56 -1.12 -1.58; Ta 1.46 -2.87 -0.13"}, "moving_most_across_the_top": "Ta, 2.7 Å from the guest", "at_the_end": {"neighbours": {"Si": {"count": 3, "shortest_Å": 2.51, "mean_Å": 2.57}, "Ta": {"count": 12, "shortest_Å": 2.77, "mean_Å": 3.23}}, "charge_e": 1.19, "volume_Å³": 14.0, "moment_μB": 0.0}, "jump_Å": 2.42, "neighbours_left_behind": 5, "other_atoms_that_moved_over_1_Å": ["Ta 2.2", "Ta 1.2", "Si 1.2", "Ta 1.0"], "band": [[0.0, 0.0], [0.1, 0.11], [0.5, 0.52], [0.9, 0.83], [1.4, 0.79], [1.5, 0.71], [1.6, 1.23], [1.8, 1.34], [2.1, 1.3], [2.3, 1.27], [2.4, 1.17]], "other_bands'_tops_eV": ["2.22 (unfinished)", "3.15 (unfinished)", "3.84 (unfinished)"], "moved_with_spin": false, "rise_in_the_cell's_pressure_from_start_to_top_GPa": -0.08}}, {"cell": 2, "took_the_site_of_a_host_atom": "Ta", "solution_energy_eV": {"r²SCAN": 1.36, "PBEsol": 1.35, "RPBE": 1.37}, "barrier_eV": {"r²SCAN": 3.6, "PBEsol": 3.34, "RPBE": 3.22}, "top_over_the_element_eV": {"r²SCAN": 4.96, "PBEsol": 4.69, "RPBE": 4.6}, "end_over_start_eV": {"r²SCAN": 1.11, "PBEsol": 0.89, "RPBE": 0.88}, "log10_of_the_hop's_rate_per_s": {"100 °C": {"r²SCAN": -35.7, "PBEsol": -32.2, "RPBE": -30.6, "spread": 5.1}, "400 °C": {"r²SCAN": -13.8, "PBEsol": -11.9, "RPBE": -11.0, "spread": 2.8}}, "in_r²SCAN": {"start's_distance_from_the_void_Å": 2.4, "at_the_start": {"neighbours": {"Si": {"count": 4, "shortest_Å": 2.61, "mean_Å": 2.75}, "Ta": {"count": 11, "shortest_Å": 2.95, "mean_Å": 3.22}}, "charge_e": 1.37, "volume_Å³": 14.3, "moment_μB": 0.0, "atoms_near": "Si -1.68 -1.07 1.68; Si -0.72 -0.78 -2.54; Si 2.16 -1.74 0.06; Si 1.46 0.38 2.45; Ta 2.86 0.75 0.04; Ta 0.85 2.13 -2.03; Ta -2.38 -1.76 -0.79; Ta 1.95 -0.49 -2.39; Ta -2.91 1.08 0.69; Ta -0.70 3.10 0.10; Ta -0.88 1.20 2.83; Ta -2.27 1.31 -1.95; Ta 1.49 2.68 1.28; Ta 0.69 -3.01 -1.65"}, "host_atoms_displaced_over_1_Å_at_the_start": {"Ta": 2}, "rise_in_the_cell's_pressure_on_insertion_GPa": 2.93, "estimated_change_at_a_relaxed_volume_eV": {"solution_energy": -0.22, "barrier": -0.07}, "at_the_top": {"neighbours": {"Si": {"count": 3, "shortest_Å": 2.6, "mean_Å": 2.65}, "Ta": {"count": 9, "shortest_Å": 2.86, "mean_Å": 3.13}}, "charge_e": 1.12, "volume_Å³": 15.1, "moment_μB": 0.0, "atoms_near": "Si -1.78 -0.74 1.75; Si 1.17 0.27 2.32; Si -1.05 -0.27 -2.50; Ta 2.63 1.10 -0.16; Ta -2.51 1.43 0.40; Ta 0.21 2.55 -1.44; Ta 1.56 0.00 -2.51; Ta -2.60 -1.36 -0.74; Ta 0.02 -2.68 -1.46; Ta -1.08 1.53 2.89; Si 2.53 -2.02 -1.24; Ta -0.59 -3.15 1.34; Ta 1.41 2.73 1.69"}, "moving_most_across_the_top": "Ta, 2.9 Å from the guest", "at_the_end": {"neighbours": {"Si": {"count": 3, "shortest_Å": 2.58, "mean_Å": 2.76}, "Ta": {"count": 12, "shortest_Å": 2.78, "mean_Å": 3.23}}, "charge_e": 1.15, "volume_Å³": 14.7, "moment_μB": 0.0}, "jump_Å": 3.22, "neighbours_left_behind": 8, "other_atoms_that_moved_over_1_Å": ["Ta 3.2", "Ta 2.6", "Si 2.3", "Ta 1.7", "Si 1.5", "Ta 1.2", "Ta 1.2", "Ta 1.1"], "band": [[0.0, 0.0], [0.2, 0.44], [0.1, 3.02], [0.2, 1.83], [0.1, 1.88], [0.2, 2.78], [0.5, 3.42], [1.1, 3.15], [1.6, 3.08], [2.5, 2.38], [3.2, 1.05]], "other_bands'_tops_eV": ["8.21 (unfinished)"], "moved_with_spin": false, "rise_in_the_cell's_pressure_from_start_to_top_GPa": 0.42}}, {"cell": 2, "took_the_site_of_a_host_atom": "Ta", "solution_energy_eV": {"r²SCAN": 1.81, "PBEsol": 1.79, "RPBE": 1.75}, "barrier_eV": {"r²SCAN": 1.83, "PBEsol": 1.75, "RPBE": 1.71}, "top_over_the_element_eV": {"r²SCAN": 3.64, "PBEsol": 3.54, "RPBE": 3.45}, "end_over_start_eV": {"r²SCAN": 0.08, "PBEsol": 0.04, "RPBE": 0.06}, "log10_of_the_hop's_rate_per_s": {"100 °C": {"r²SCAN": -11.9, "PBEsol": -10.7, "RPBE": -10.2, "spread": 1.7}, "400 °C": {"r²SCAN": -0.6, "PBEsol": 0.1, "RPBE": 0.3, "spread": 0.9}}, "host_settled_by_eV": {"r²SCAN": 0.15}, "in_r²SCAN": {"start's_distance_from_the_void_Å": 2.1, "at_the_start": {"neighbours": {"Si": {"count": 3, "shortest_Å": 2.68, "mean_Å": 2.8}, "Ta": {"count": 12, "shortest_Å": 2.8, "mean_Å": 3.18}}, "charge_e": 1.19, "volume_Å³": 14.8, "moment_μB": 0.0, "atoms_near": "Si 0.46 1.15 -2.38; Si -0.46 2.58 0.73; Ta -1.55 -1.29 1.95; Ta 1.34 1.21 2.33; Ta 0.32 -1.77 -2.34; Si 2.93 0.43 0.53; Ta -2.70 1.39 -0.02; Ta -2.41 -1.74 -0.91; Ta 2.51 -0.25 -1.84; Ta 2.28 -2.11 0.56; Ta 1.85 2.54 -0.48; Ta -1.33 1.23 2.83; Ta -2.11 0.56 -2.58; Ta -0.29 -3.40 -0.15"}, "host_atoms_displaced_over_1_Å_at_the_start": {"Si": 2, "Ta": 1}, "rise_in_the_cell's_pressure_on_insertion_GPa": 2.82, "estimated_change_at_a_relaxed_volume_eV": {"solution_energy": -0.21, "barrier": -0.04}, "at_the_top": {"neighbours": {"Si": {"count": 2, "shortest_Å": 2.47, "mean_Å": 2.51}, "Ta": {"count": 11, "shortest_Å": 2.54, "mean_Å": 3.13}}, "charge_e": 0.81, "volume_Å³": 14.7, "moment_μB": 0.0, "atoms_near": "Si 0.21 -0.01 -2.46; Si -0.07 1.75 1.84; Ta -0.19 -2.04 1.51; Ta -2.55 0.67 0.61; Ta 2.21 1.66 0.17; Ta 2.41 -1.13 -1.23; Ta -2.27 -0.40 -1.94; Ta 0.23 -2.63 -1.70; Ta 1.72 0.10 2.63; Ta -0.75 2.36 -1.96; Ta -1.24 -0.04 3.23"}, "moving_most_across_the_top": "the guest", "at_the_end": {"neighbours": {"Si": {"count": 3, "shortest_Å": 2.59, "mean_Å": 2.64}, "Ta": {"count": 11, "shortest_Å": 2.64, "mean_Å": 3.18}}, "charge_e": 0.93, "volume_Å³": 14.5, "moment_μB": 0.0}, "jump_Å": 3.51, "neighbours_left_behind": 9, "other_atoms_that_moved_over_1_Å": ["Ta 2.7", "Si 2.1", "Ta 1.8", "Si 1.4"], "band": [[0.0, 0.0], [0.2, 0.38], [0.5, 1.04], [1.1, 1.86], [1.8, 1.66], [2.4, 1.43], [2.8, 1.1], [3.2, 1.18], [3.4, 0.58], [3.5, 0.01], [3.5, 0.1]], "band's_warnings": ["neb_end_point"], "other_bands'_tops_eV": ["1.86", "2.23 (unfinished)", "2.74 (unfinished)", "2.97 (unfinished)", "3.18 (unfinished)"], "moved_with_spin": false, "rise_in_the_cell's_pressure_from_start_to_top_GPa": 0.25}}, {"cell": 3, "took_the_site_of_a_host_atom": "Ta", "solution_energy_eV": {"r²SCAN": 1.17, "PBEsol": 0.99, "RPBE": 1.19}, "barrier_eV": {"r²SCAN": 1.72, "PBEsol": 1.57, "RPBE": 1.52}, "top_over_the_element_eV": {"r²SCAN": 2.89, "PBEsol": 2.56, "RPBE": 2.71}, "end_over_start_eV": {"r²SCAN": 0.55, "PBEsol": 0.68, "RPBE": 0.52}, "log10_of_the_hop's_rate_per_s": {"100 °C": {"r²SCAN": -10.3, "PBEsol": -8.3, "RPBE": -7.7, "spread": 2.6}, "400 °C": {"r²SCAN": 0.3, "PBEsol": 1.4, "RPBE": 1.8, "spread": 1.5}}, "in_r²SCAN": {"start's_distance_from_the_void_Å": 2.3, "at_the_start": {"neighbours": {"Si": {"count": 3, "shortest_Å": 2.67, "mean_Å": 2.76}, "Ta": {"count": 11, "shortest_Å": 2.85, "mean_Å": 3.1}}, "charge_e": 1.2, "volume_Å³": 14.3, "moment_μB": 0.0, "atoms_near": "Si 2.15 -1.56 -0.28; Si 0.66 0.62 2.55; Ta 0.44 -2.07 1.90; Si 0.23 1.02 -2.72; Ta 2.54 1.00 -1.03; Ta -2.00 -0.39 -2.10; Ta -1.42 2.35 -1.04; Ta -2.95 0.61 0.47; Ta -2.12 -1.90 1.29; Ta 1.38 2.73 0.73; Ta -1.11 2.25 1.93; Ta -0.01 -3.24 -0.66; Ta 1.17 -1.51 -2.76; Ta 2.92 -0.08 1.69"}, "host_atoms_displaced_over_1_Å_at_the_start": {"Si": 1, "Ta": 4}, "rise_in_the_cell's_pressure_on_insertion_GPa": 2.49, "estimated_change_at_a_relaxed_volume_eV": {"solution_energy": -0.16, "barrier": -0.03}, "at_the_top": {"neighbours": {"Si": {"count": 2, "shortest_Å": 2.76, "mean_Å": 2.95}, "Ta": {"count": 10, "shortest_Å": 2.66, "mean_Å": 3.0}}, "charge_e": 0.91, "volume_Å³": 15.5, "moment_μB": 0.0, "atoms_near": "Ta -0.29 0.11 -2.64; Si -2.05 -1.29 -1.32; Ta -1.39 1.28 2.06; Ta 0.21 -2.33 -1.61; Ta 0.51 2.81 0.42; Ta 1.87 0.33 2.21; Ta -0.28 -1.32 2.80; Ta -1.55 -2.58 0.82; Ta 1.76 -2.44 0.86; Si 1.80 1.85 -1.78; Ta 2.74 -0.70 -1.54; Ta -3.33 0.19 0.43; Si -2.12 2.64 -0.57"}, "moving_most_across_the_top": "Ta, 2.9 Å from the guest", "at_the_end": {"neighbours": {"Si": {"count": 3, "shortest_Å": 2.66, "mean_Å": 2.75}, "Ta": {"count": 13, "shortest_Å": 2.85, "mean_Å": 3.24}}, "charge_e": 1.24, "volume_Å³": 14.5, "moment_μB": 0.0}, "jump_Å": 2.74, "neighbours_left_behind": 6, "other_atoms_that_moved_over_1_Å": ["Ta 2.8", "Ta 2.5", "Si 1.5"], "band": [[0.0, 0.0], [0.1, 0.36], [0.8, 1.32], [1.2, 1.36], [1.6, 1.3], [2.0, 1.47], [2.2, 1.76], [2.4, 1.52], [2.6, 1.15], [2.7, 0.97], [2.7, 0.67]], "other_bands'_tops_eV": ["1.76", "3.20 (unfinished)"], "moved_with_spin": false, "rise_in_the_cell's_pressure_from_start_to_top_GPa": 0.23}}, {"cell": 3, "took_the_site_of_a_host_atom": "Ta", "solution_energy_eV": {"r²SCAN": 2.25, "PBEsol": 2.21, "RPBE": 1.98}, "barrier_eV": {"r²SCAN": 1.03, "PBEsol": 0.85, "RPBE": 1.03}, "top_over_the_element_eV": {"r²SCAN": 3.28, "PBEsol": 3.06, "RPBE": 3.01}, "end_over_start_eV": {"r²SCAN": -0.4, "PBEsol": -0.41, "RPBE": -0.26}, "log10_of_the_hop's_rate_per_s": {"100 °C": {"r²SCAN": -1.0, "PBEsol": 1.4, "RPBE": -1.0, "spread": 2.4}, "400 °C": {"r²SCAN": 5.4, "PBEsol": 6.8, "RPBE": 5.4, "spread": 1.4}}, "in_r²SCAN": {"start's_distance_from_the_void_Å": 2.2, "at_the_start": {"neighbours": {"Si": {"count": 4, "shortest_Å": 2.73, "mean_Å": 2.77}, "Ta": {"count": 12, "shortest_Å": 3.0, "mean_Å": 3.29}}, "charge_e": 1.32, "volume_Å³": 14.6, "moment_μB": 0.0, "atoms_near": "Si -1.14 1.74 -1.76; Si 2.20 1.59 0.25; Si 1.25 -1.19 -2.21; Si -2.18 0.17 1.80; Ta -2.83 -0.32 -0.93; Ta 2.35 -0.66 1.80; Ta 1.41 1.42 -2.31; Ta -0.04 -0.55 3.01; Ta -1.56 -2.34 1.25; Ta -0.92 2.32 1.81; Ta -0.80 -2.71 -1.48; Ta -1.05 -0.46 -3.24; Ta 0.27 3.51 -0.29; Ta 3.38 -0.70 -0.90"}, "host_atoms_displaced_over_1_Å_at_the_start": {"Ta": 5}, "rise_in_the_cell's_pressure_on_insertion_GPa": 3.51, "estimated_change_at_a_relaxed_volume_eV": {"solution_energy": -0.32, "barrier": 0.08}, "at_the_top": {"neighbours": {"Si": {"count": 2, "shortest_Å": 2.56, "mean_Å": 2.65}, "Ta": {"count": 8, "shortest_Å": 2.57, "mean_Å": 2.86}}, "charge_e": 0.65, "volume_Å³": 15.1, "moment_μB": 0.0, "atoms_near": "Si 2.25 -1.22 0.06; Ta -0.25 -2.37 0.96; Ta 1.11 2.23 0.91; Ta -1.56 2.03 -0.96; Si -0.06 0.41 -2.71; Ta -1.14 1.11 2.40; Ta -2.80 -0.69 0.61; Ta 2.29 0.75 -1.74; Ta 0.85 -2.09 -1.94; Ta -2.04 -1.11 -2.09; Si 0.08 -1.05 3.23"}, "moving_most_across_the_top": "Si, 2.6 Å from the guest", "at_the_end": {"neighbours": {"Si": {"count": 2, "shortest_Å": 2.63, "mean_Å": 2.73}, "Ta": {"count": 11, "shortest_Å": 2.62, "mean_Å": 3.12}}, "charge_e": 0.96, "volume_Å³": 15.4, "moment_μB": 0.0}, "jump_Å": 3.34, "neighbours_left_behind": 12, "other_atoms_that_moved_over_1_Å": ["Ta 3.0", "Ta 1.7", "Si 1.6", "Ta 1.5", "Si 1.2", "Ta 1.0"], "band": [[0.0, 0.0], [0.1, 0.27], [0.6, 0.88], [1.2, 0.92], [1.5, 0.44], [1.5, 0.44], [1.5, 0.72], [1.9, 1.02], [2.1], [2.7, 0.47], [3.3, -0.32]], "other_bands'_tops_eV": ["1.34 (unfinished)"], "moved_with_spin": false, "rise_in_the_cell's_pressure_from_start_to_top_GPa": -0.46}}], "run_times": ["a search for paths on the learned potential PET-MAD-S 1.6 (101 atoms): 1,964 s on 16 vCPUs (Intel Xeon).", "r²SCAN relaxations and elastic bands in our DFT code, for a guest in a void, 14 runs (101 atoms): 32 to 117 s each on one H100.", "searches for saddles and their ends with a learned potential, and not DFT, 7 runs (101 atoms): 4 to 90 s each on one shared H100.", "searches for lower electronic states, and single points in r²SCAN, PBEsol and RPBE, in our DFT code, 8 runs (100 to 101 atoms): 49 to 150 s each on one H100.", "a search for paths on the learned potential PET-MAD-S 1.6, 2 runs (101 atoms): 1,082 to 2,318 s each on 4 vCPUs (AMD EPYC).", "r²SCAN relaxation of an element's crystal in our DFT code (2 atoms): 15 s on 8 vCPUs (AMD EPYC).", "PBEsol relaxation of an element's crystal in our DFT code (2 atoms): 10 s on 8 vCPUs (AMD EPYC).", "RPBE relaxation of an element's crystal in our DFT code (2 atoms): 11 s on 8 vCPUs (AMD EPYC).", "searches for lower electronic states, and single points in r²SCAN, PBEsol and RPBE, in our DFT code, 2 runs (100 atoms): 44 to 47 s each on one H200."]}